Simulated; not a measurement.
{"formula": "Ba3PN", "space_group": "Pmc2_1", "property": "electric field gradients and quadrupole couplings", "method": {"name": "r²SCAN+rVV10", "program": "dft", "known_error": "In our tests on 74 crystals, 83 quadrupole couplings of various elements lay typically 10% from the measured ones, and within 25% four times in five, though small ones can be far off."}, "notes": ["The gradients are for atoms at rest. Vzz is the tensor's principal value of largest size. A coupling is the size of eQVzz/h, for the isotope's tabulated quadrupole moment Q (Stone, IAEA, INDC(NDS)-0833, 2021). A site's number counts its element's sites in the structure's order.", "The remaining notes are on the crystal's structure and ground state.", "The gap in r²SCAN+rVV10 is typically 20 to 30% too narrow, by our tests."], "values": {"sites": {"Ba1": {"Vzz_1e21_V_per_m2": -14.0, "asymmetry": 0.34, "isotope": "137Ba", "quadrupole_coupling_size_MHz": 79.9, "highest_NQR_line_MHz": 40.7}, "Ba2": {"Vzz_1e21_V_per_m2": -20.4, "asymmetry": 0.16, "isotope": "137Ba", "quadrupole_coupling_size_MHz": 117, "highest_NQR_line_MHz": 58.6}, "Ba3": {"Vzz_1e21_V_per_m2": -25.4, "asymmetry": 0.3, "isotope": "137Ba", "quadrupole_coupling_size_MHz": 145, "highest_NQR_line_MHz": 73.4}, "P": {"Vzz_1e21_V_per_m2": 3.15, "asymmetry": 0.14}, "N": {"Vzz_1e21_V_per_m2": 0.86, "asymmetry": 0.29, "Vzz_axis": "at 20° to its shortest bond (to Ba)", "isotope": "14N", "quadrupole_coupling_size_MHz": 0.424, "highest_NQR_line_MHz": 0.348}}}, "structure": {"cell": {"a": 5.179, "b": 7.78, "c": 7.654}, "sites": [["Ba", "2a", 0, 0.0741, 0], ["Ba", "2a", 0, 0.4216, 0.396], ["Ba", "2b", 0.5, 0.2279, 0.6892], ["P", "2b", 0.5, 0.1958, 0.2494], ["N", "2a", 0, 0.2879, 0.7473]], "relaxed_in": "r²SCAN+rVV10", "starting_structure": "a calculated one from the Alexandria database"}, "ground_state": {"method": "r²SCAN+rVV10", "program": "dft", "energy_above_hull_meV_per_atom": 40, "magnetic_order": "none"}, "notes_on_the_results": {"notes": ["By Löwdin's projections, N's p orbital along the axis of Vzz holds 1.37 electrons, and the two across it 1.39 each on average. These counts move charge from anions to cations, so they compare only between sites with like neighbours, and to about 0.03 electron. In our tests an imbalance of under 0.2 electron followed the gradient poorly.", "The remaining notes are on the crystal's structure and ground state.", "The crystal lies 40 meV per atom above another structure of this formula, one from our own calculations in space group P2_1/c."]}, "run_times": {"this_property": ["r²SCAN+rVV10 single point with electric field gradients (10 atoms, 128 k-points): 27 s on 4 vCPUs (AMD EPYC).", "r²SCAN+rVV10 single point (10 atoms, 128 k-points): 33 s on 4 vCPUs (AMD EPYC).", "Together these used 4.0 vCPU-minutes."]}}